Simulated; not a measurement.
{"material": "amorphous B₅₅Si₃₉O₆ at 2.184 g/cm³", "family": "covalent amorphous films", "design": {"base": "B", "second": "O", "second_percent": 6, "third": "Si", "third_percent": 39, "fourth": null, "fourth_percent": 0, "packing": 91}, "nominal_atomic_percent": {"B": 55.0, "O": 6.0, "Si": 39.0}, "method": "One cell of this glass, which learned potentials quenched from the melt and DFT then relaxed. One cell's values scatter about the glass's. Springs hindered gas molecules from forming while it was hot, and where there is Si they also hinder any O from bonding to C or H. The density is an input. So fast a quench leaves far more dangling bonds than a real film has, and the composition may really crystallise or unmix. VASP then calculated the cells in r²SCAN+rVV10 at one k-point, without spin. A cell counts as relaxed if no force is over 0.15 eV/Å. A learned potential proposes how the ions follow a strain or a field, and directions in which it slides are pinned. That can leave one cell's modulus a fifth too high. The moduli are Voigt's averages, an upper bound. Neighbours are counted within 0.4 Å of the sum of their covalent radii but not across four-membered rings, and their means are over the atoms other than hydrogen. The mean bond length averages each kind of bond's median, and leaves out bonds to hydrogen. The formation energy is from the elements' crystals and molecules, whose runs had their own cutoff and k-meshes, with no correction. The electrons' responses are plain r²SCAN's. The spectrum is of independent electrons on a finer mesh, with the empty bands raised by HSE06's shift. The index is at 633 nm, from ε∞ in a finite field, with that spectrum's dispersion. A defect's absorption can pull a cell's index below √ε∞.", "check_against_measurements": {"summary": "Against measurements on deposited films, at their measured densities, this method's mean error, and its root-mean-square error in a change, were: Young's modulus 15% high and 31% (9 cases, and 4 with no value); index 31% high and 76% (10 cases, and 7 with no value); dielectric constant κ 4% low and 23% (13 cases, and 1 with no value). Over amorphous materials of all sorts, they were 1% high and 2% for 50 bond lengths, and 1% high and 13% for 53 coordination numbers. The index did no better than predicting no change. No formation energy or thermal conductivity was compared.", "properties": {"Young's modulus": {"bar": "missed, with an error in a change of 31%, against a bar of 22% and 143% for predicting no change", "least_change_taken_as_resolved": "37%"}, "dielectric constant κ": {"bar": "missed, with an error in a change of 23%, against a bar of 15% and 40% for predicting no change", "least_change_taken_as_resolved": "27%"}, "mean bond length": {"bar": "missed, with an error in a change of 2.7% among films, against a bar of 2% and 22% for predicting no change", "least_change_taken_as_resolved": "4%"}, "mean coordination number": {"bar": "missed, with an error in a change of 13% (15% among films), against a bar of 10% and 69% for predicting no change", "least_change_taken_as_resolved": "17%"}}, "failed": {"refractive index": "an error in a change of 76%, against a bar of 3.5% and 18% for predicting no change"}}, "atoms_in_the_cell": {"B": 54, "O": 6, "Si": 38}, "density_g_per_cm3": 2.184, "youngs_modulus_gpa": 157.913, "mean_coordination": 4.612, "mean_bond_length_angstrom": 1.971, "formation_energy_ev_per_atom": 0.059, "pressure_gpa": -4.956, "bulk_modulus_gpa": 81.489, "shear_modulus_gpa": 67.081, "failures": [], "structure_from_the_learned_potential": {"cubic_cell_side_angstrom": 10.992, "positions_angstrom": {"B": [[3.269, 8.608, 6.787], [2.351, 4.711, 9.667], [9.823, 3.179, 9.223], [0.305, 9.644, 7.803], [9.153, 9.423, 2.121], [2.31, 7.76, 0.141], [8.662, 10.136, 10.808], [7.759, 0.551, 0.485], [10.842, 3.919, 7.85], [5.246, 10.388, 10.686], [6.205, 10.975, 1.116], [2.437, 8.306, 8.211], [0.651, 2.936, 9.071], [0.5, 6.328, 3.863], [0.255, 1.224, 0.362], [3.709, 3.196, 6.553], [1.795, 6.246, 10.215], [3.436, 7.431, 5.59], [7.808, 0.256, 9.684], [3.098, 7.385, 9.551], [1.044, 5.676, 7.192], [7.682, 9.494, 9.4], [4.043, 3.737, 8.168], [5.81, 0.04, 7.472], [6.313, 0.797, 10.504], [10.707, 1.74, 9.835], [2.271, 5.077, 4.065], [9.268, 4.583, 8.317], [0.492, 4.685, 3.836], [0.669, 2.486, 7.106], [2.445, 4.547, 6.04], [6.844, 4.227, 10.514], [1.405, 3.578, 4.696], [8.578, 4.182, 9.912], [6.104, 9.225, 0.849], [2.039, 2.841, 6.069], [6.779, 5.285, 0.926], [8.054, 3.96, 0.702], [2.347, 8.99, 9.845], [3.043, 5.918, 5.399], [6.074, 8.964, 10.047], [0.23, 7.111, 9.716], [0.879, 4.118, 6.54], [0.883, 8.566, 8.884], [6.203, 5.8, 10.418], [0.772, 8.639, 10.634], [6.231, 10.559, 9.17], [0.73, 7.061, 0.371], [7.714, 9.955, 1.297], [10.831, 3.237, 3.677], [7.56, 8.756, 0.006], [4.842, 8.301, 6.015], [1.521, 6.81, 8.515], [5.494, 5.792, 2.064]], "O": [[6.918, 0.039, 6.618], [3.304, 0.703, 8.737], [4.886, 2.808, 8.833], [9.595, 8.168, 2.345], [1.73, 3.5, 9.731], [3.539, 4.721, 8.936]], "Si": [[6.975, 2.123, 4.035], [8.719, 5.471, 1.893], [3.937, 10.941, 3.99], [3.955, 2.682, 1.344], [0.371, 0.705, 8.141], [2.25, 7.273, 3.97], [10.683, 6.46, 5.781], [8.26, 8.181, 7.943], [3.018, 8.259, 1.974], [10.086, 8.725, 6.479], [9.562, 10.448, 5.015], [10.698, 10.727, 2.922], [6.128, 7.298, 7.205], [7.219, 10.854, 4.983], [4.178, 10.276, 6.234], [2.128, 10.41, 2.585], [4.083, 4.519, 2.952], [6.612, 5.492, 5.72], [9.844, 1.435, 6.362], [9.036, 1.38, 8.593], [4.361, 1.479, 7.737], [5.331, 1.177, 2.515], [2.239, 1.047, 0.832], [5.329, 7.935, 2.227], [9.372, 6.438, 9.216], [5.18, 3.656, 5.054], [8.819, 4.938, 6.322], [10.655, 10.259, 0.303], [3.313, 10.725, 10.168], [5.175, 7.205, 9.424], [8.371, 2.157, 1.545], [7.947, 6.835, 0.028], [5.546, 9.172, 4.342], [10.617, 6.839, 2.082], [9.162, 3.109, 4.857], [5.59, 2.691, 10.49], [10.573, 1.924, 2.189], [6.954, 5.962, 3.389]]}}, "structure_relaxed_by_dft": {"cubic_cell_side_angstrom": 10.992, "positions_angstrom": {"B": [[3.293, 8.911, 6.939], [2.346, 4.692, 9.662], [9.709, 3.236, 9.018], [0.218, 9.619, 7.887], [9.197, 9.412, 2.106], [2.321, 7.716, 0.201], [8.683, 10.038, 10.753], [7.886, 0.498, 0.372], [10.707, 3.797, 7.6], [5.264, 10.401, 10.764], [6.325, 0.033, 1.131], [2.538, 8.521, 8.383], [0.55, 2.92, 8.931], [0.492, 6.41, 3.758], [0.158, 1.149, 0.199], [3.538, 3.317, 6.611], [1.835, 6.224, 10.164], [2.955, 7.612, 5.89], [7.819, 0.139, 9.621], [3.136, 7.429, 9.618], [1.811, 6.211, 6.895], [7.661, 9.37, 9.419], [4.059, 3.68, 8.199], [5.989, 10.603, 7.489], [6.367, 0.771, 10.47], [10.458, 1.863, 9.788], [2.267, 5.183, 4.106], [9.113, 4.606, 8.177], [0.567, 4.748, 3.689], [0.619, 2.343, 7.099], [2.32, 4.598, 6.077], [6.86, 4.189, 10.512], [1.353, 3.717, 4.762], [8.496, 4.349, 9.724], [6.15, 9.254, 0.914], [1.888, 2.906, 6.092], [6.976, 5.123, 1.005], [8.322, 3.91, 0.463], [2.346, 9.047, 10.006], [2.938, 6.058, 5.528], [6.051, 8.909, 10.134], [0.281, 7.056, 9.643], [0.653, 4.926, 6.737], [0.917, 8.604, 8.929], [6.021, 5.82, 10.885], [0.78, 8.592, 10.686], [6.234, 10.447, 9.208], [0.737, 6.991, 0.318], [7.78, 9.963, 1.289], [10.844, 3.33, 3.637], [7.566, 8.696, 0.059], [4.713, 8.263, 6.106], [1.698, 6.956, 8.513], [5.498, 5.765, 1.839]], "O": [[7.12, 10.727, 6.746], [3.078, 0.848, 9.041], [4.919, 2.636, 8.7], [9.62, 8.155, 2.282], [1.601, 3.543, 9.539], [3.626, 4.575, 9.104]], "Si": [[6.793, 2.029, 4.318], [8.893, 5.307, 1.91], [4.094, 10.902, 4.023], [4.028, 2.687, 1.34], [0.196, 0.635, 8.147], [2.181, 7.39, 4.03], [10.609, 6.443, 5.618], [8.195, 8.094, 7.926], [3.08, 8.19, 2.002], [10.056, 8.676, 6.506], [9.611, 10.436, 5.017], [10.825, 10.616, 2.978], [6.034, 7.198, 7.275], [7.245, 10.724, 5.039], [4.22, 10.61, 6.382], [2.227, 10.352, 2.674], [4.059, 4.524, 2.946], [6.512, 5.478, 5.634], [9.845, 1.548, 6.255], [8.927, 1.299, 8.439], [3.782, 1.516, 7.731], [5.462, 1.209, 2.54], [2.158, 1.159, 1.046], [5.404, 7.933, 2.264], [9.369, 6.422, 9.185], [5.059, 3.615, 5.115], [8.768, 4.942, 6.159], [10.647, 10.144, 0.28], [3.258, 10.768, 10.361], [5.157, 7.139, 9.574], [9.116, 2.046, 0.727], [7.968, 6.767, 0.097], [5.533, 9.06, 4.383], [10.639, 6.827, 2.0], [9.028, 3.101, 4.676], [5.608, 2.629, 10.386], [10.891, 1.83, 2.33], [6.985, 5.891, 3.223]]}}, "run_times": ["melt and quenches on learned NEPs in LAMMPS, and an anneal on PET-MAD-S 1.6, 6 runs (98 to 102 atoms): 3,614 to 5,274 s each on 4 vCPUs (AMD EPYC).", "r²SCAN+rVV10 relaxation in VASP, 6 runs (98 to 102 atoms): 646 to 1,896 s each on 16 vCPUs (AMD EPYC, Intel Xeon).", "r²SCAN response to a field in VASP, with no result, 2 runs: 76 to 3,695 s each on 16 vCPUs (AMD EPYC, Intel Xeon).", "r²SCAN+rVV10 elastic constants in VASP, 6 runs (98 to 102 atoms): 791 to 1,743 s each on 16 vCPUs (AMD EPYC, Intel Xeon).", "HSE06 levels in VASP, 4 runs (98 to 102 atoms): 86 to 116 s each on 16 vCPUs (AMD EPYC, Intel Xeon).", "r²SCAN optical spectrum in VASP, 4 runs (98 to 102 atoms): 299 to 614 s each on 16 vCPUs (AMD EPYC, Intel Xeon).", "r²SCAN response to a field in VASP, 2 runs (98 to 102 atoms): 2,264 to 2,557 s each on 16 vCPUs (AMD EPYC).", "r²SCAN+rVV10 force constants in VASP, 2 runs (98 to 102 atoms): 806 to 948 s each on 16 vCPUs (AMD EPYC, Intel Xeon)."]}